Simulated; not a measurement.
{"formula": "Tl4AgNp3O12", "space_group": "Im-3m", "property": "relaxed structure and formation energy", "method": {"name": "r²SCAN", "program": "dft", "known_error": "On compounds of Pa to Cm in our tests, with or without rVV10, it missed over 50 measured formation enthalpies by 0.07 to 0.08 eV per atom and 147 volumes by 2.2% on average."}, "notes": ["A learned potential took the relaxation's first steps, and DFT finished it. No distortion of lower symmetry was looked for, except any that an order of spins or orbitals brings, so the crystal may be unstable against one.", "The values with spin–orbit coupling rest on a further run, with no atom moved and the spins started along c. All the others leave it out. With Pa to Cm we haven't tested the coupling's effect on the formation energy against measurement, and it can differ much between functionals and between programs.", "The hull is built from a list of measured and predicted phases of these elements, in the same method. Most of those were relaxed by a learned potential and then loosely by DFT, which in a few left the potential's cell as it was.", "In our tests the cohesive energies of 22 transition metals missed by 0.4 eV per atom on average, and a compound carries its elements' errors in proportion.", "In our tests the cohesive energies of Th to Cm missed by up to 1 eV per atom.", "Without spin–orbit coupling, which lowers free atoms of Tl, Pb, Bi and Po, the cohesive energy is too high.", "The states at the Fermi level are averaged over about 0.1 eV.", "A label such as O1 counts that element's sites, in the structure's order.", "The formation energy is relative to hcp Tl, fcc Ag, α-Np and O₂ molecules.", "Our list of phases has no other structure of this formula, so none was compared.", "A partly filled 5f shell has several states in r²SCAN, and a calculation can end in one that is up to 0.1 eV per atom above the lowest, with another gap and another ranking of the magnetic orders.", "The moments on neptunium are the spins alone, without the orbital moment, which opposes the spin and is usually as large or larger. The real moments on neptunium, and their order, may be quite different, or they may vanish.", "Neptunium has no stable isotope, so this crystal is radioactive.", "Without a U, r²SCAN can turn an insulating oxide or halide with moments into a metal.", "r²SCAN can give a metal moments that are too large, or that the real one lacks, and can choose the wrong order."], "caution": "Some of these results are doubtful; see the notes after them.", "values": {"formation_energy_eV_per_atom": -2.112, "energy_above_hull_meV_per_atom": 35, "cohesive_energy_eV_per_atom": 5.03, "band_gap_eV": 0.0, "states_at_fermi_level_per_eV_per_atom": 0.72, "unenhanced_sommerfeld_coefficient_mJ_per_K2_per_mol_of_atoms": 1.7, "density_g_per_cm3": 9.39, "volume_Å3_per_atom": 16.17, "magnetic_order": "antiferromagnetic", "kind_of_order_is_decided_in_this_method": false, "net_moment_μB_per_formula_unit": 0.0, "formation_energy_with_spin_orbit_eV_per_atom": -2.113, "band_gap_with_spin_orbit_eV": 0.0, "states_at_fermi_level_with_spin_orbit_per_eV_per_atom": 0.7, "dimensions_of_bonding": 3, "is_polar": false, "nearest_neighbours_Å": {"Np–O": 1.87, "Ag–O": 2.46, "Tl–O": 3.06}, "neighbours": {"Tl": "12 O (6 at 3.06 and 6 at 3.07 Å) [TlO₁₂ cuboctahedron]", "Ag": "6 O at 2.46 Å [AgO₆ octahedron]", "Np": "6 O (2 at 1.87 and 4 at 2.16 Å, the nearest two 180° apart) [NpO₆ octahedron, uneven bonds]", "O1": "2 Np at 2.16 Å (180° apart) and 4 Tl at 3.06 Å", "O2": "1 Np at 1.87 Å, 1 Ag at 2.46 Å and 4 Tl at 3.07 Å"}, "shortest_distances_of_other_pairs_Å": {"Tl–Ag": 3.74, "Tl–Np": 3.74}, "lowest_mixture_of_other_formulas": [{"formula": "Tl2Np2O7", "space_group": "Imma", "share_of_atoms": 0.825, "formation_energy_eV_per_atom": -2.484, "structure_is_by_analogy": true}, {"formula": "Tl2O3", "space_group": "Ia-3", "share_of_atoms": 0.125, "formation_energy_eV_per_atom": -0.783, "structure_is_from": "the Materials Project"}, {"formula": "Ag", "share_of_atoms": 0.05}], "energy_above_that_mixture_meV_per_atom": 35}, "structure": {"cell": {"a": 8.648}, "sites": [["Tl", "8c", 0.25, 0.25, 0.25], ["Ag", "2a", 0, 0, 0], ["Np", "6b", 0, 0.5, 0.5], ["O", "12d", 0.25, 0, 0.5], ["O", "12e", 0.284, 0, 0]], "relaxed_in": "r²SCAN", "before_relaxation": {"source": "a calculated one from the Alexandria database", "space_group": "Im-3m", "cell": {"a": 8.741}, "sites": [["Tl", "8c", 0.25, 0.25, 0.25], ["Ag", "2a", 0, 0, 0], ["Np", "6b", 0, 0.5, 0.5], ["O", "12d", 0.25, 0, 0.5], ["O", "12e", 0.2835, 0, 0]]}}, "notes_on_the_results": {"notes": ["Through its 12 O, Tl shares faces with 6 Tl, 2 Ag and 6 Np, and corners with 12 Tl. Through its 6 O, Ag shares faces with 8 Tl, and corners with 6 Np. Through its 6 O, Np shares faces with 8 Tl, and corners with 2 Ag and 4 Np (Np–O–Np 180°).", "The magnetic order is undecided, since the lowest states are too close to rank with confidence.", "Any gap is under 0.05 eV. Its Fermi level lies less than 0.1 eV below a gap of about 1.2 eV, with 2 holes between them for every 40 atoms. r²SCAN puts the filled 5f levels of neptunium too high and the empty ones too low, which can close a gap."]}, "run_times": {"relaxation_and_ground_state": ["The learned potential PET-OMat, first guess at the structure, which DFT may not use (20 atoms): 8 s on 4 vCPUs (Intel Xeon).", "r²SCAN single point, 11 runs (20 atoms): from 28 s (5×5×5 k-mesh, light settings) to 3.1 min (4×4×4 k-mesh, spin-polarised, light settings) on 4 vCPUs (Intel Xeon), summing to 17 min.", "r²SCAN single point, 22 runs (spin-polarised): from 15 s to 4.8 min (both of those: 40 atoms, 54 k-points, light settings) on 16 vCPUs, summing to 27 min.", "r²SCAN relaxation (20 atoms, 5×5×5 k-mesh, spin-polarised, 4 steps): 48 s on 16 vCPUs (Intel Xeon).", "r²SCAN single point with band energies (40 atoms, 128 k-points, bands at 36 k-points, spin-polarised): 47 s on 16 vCPUs (AMD EPYC).", "r²SCAN single point with density of states (40 atoms, 32 k-points, 256-point k-mesh for the density of states, spin-polarised): 55 s on 16 vCPUs (Intel Xeon).", "r²SCAN+SOC single point with density of states (40 atoms, 32 k-points, 256-point k-mesh for the density of states): 33 min on 16 vCPUs (Intel Xeon).", "Together these used 18 vCPU-hours."]}}